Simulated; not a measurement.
{"formula": "PdTiO4", "space_group": "I4_1md", "property": "point defect", "of": {"defect": "interstitial O"}, "method": {"name": "DD-RSH-CAM supercell at one k-point, with the atoms held where r²SCAN left them after a search in PBEsol, and corrected for its size", "program": "VASP 6.6.1, with our DFT code for the band gap and the permittivities, and pydefect 0.10.1 for the correction"}, "notes": ["Charges from 0 to −2 were calculated, in a supercell of 96 atoms whose images lie 11.0 Å apart. There, at one mean-value k-point, away from Γ, VASP relaxed eight defect structures with PBEsol, and then, with r²SCAN, the best at each charge that the defect held. A relaxation stops, often at its first step in the second functional, once it is predicted to gain under 4 meV more in the first or 8 meV in the second, and that gain is counted. One that runs out of steps may have up to 50 meV left. The size correction (after Kumagai and Oba) uses a static permittivity of 30 to 51 by axis.", "VASP then ran DD-RSH-CAM on one of the defect's structures and on the perfect cell, with the atoms held. Those are the states that were stable in r²SCAN or might become so, and the hybrid hasn't tested any other charge. The valence-band top is the perfect cell's highest level, moved by r²SCAN's step from its k-point to the true top, and the gap of 2.6 eV is DD-RSH-CAM's by our DFT code. DD-RSH-CAM's share of exact exchange falls from 100% at short range to 10% at long range, which is the inverse of the crystal's electronic permittivity, and is half way between at 0.3 Å. Where a band edge is made of d levels whose shell isn't full, DD-RSH-CAM's gap can be far too wide: by 1 to 3 eV in the monoxides from MnO to NiO (Liu et al., 2020, J. Phys.: Condens. Matter 32, 015502). In our tests it is 0.7 eV too wide in TiO₂, whose shell is empty, and in LiCoO₂, whose cobalt has no moment, it is 6.5 eV where HSE06 gives 4.2.", "Only its likeliest places were calculated, so a lower one may have been missed. Only the nearest neighbours are listed, so longer bonds may be left out."], "caution": "Some of these results are doubtful; see the notes after them.", "values": {"host_band_gap_eV": 2.58, "stable_charges": [0], "further_charges_may_be_stable": true, "transition_levels": []}, "structure": {"cell": {"a": 6.477, "c": 6.044}, "sites": [["Pd", "4a", 0, 0, 0], ["Ti", "4a", 0, 0, 0.4919], ["O", "8b", 0, 0.305, 0.5038], ["O", "8b", 0, 0.306, 0.99]], "relaxed_in": "r²SCAN", "starting_structure": "a calculated one from the Alexandria database"}, "ground_state": {"method": "r²SCAN", "program": "our DFT code", "energy_above_hull_meV_per_atom": 27, "magnetic_order": "none"}, "notes_on_the_results": {"notes": ["The defect is neutral at every Fermi level, with no level found in the gap. No positive state was found to be stable in the gap. No negative state was found to be stable in the gap.", "Counting from the valence-band top, the study from r²SCAN's energies, in HSE06's gap of 2.2 eV, has no level in the gap.", "At a charge of 0, it has 1 O at 1.44 Å.", "At a charge of 0, DD-RSH-CAM leaves a force of 1.4 eV/Å, net of any in the perfect cell, on an atom, so that state might gain up to some tenths of an eV by relaxing.", "No run was made at a positive charge, since the search stops where PBEsol shows no level of the defect's own for more holes, so such a state isn't ruled out.", "The remaining notes are on the crystal's structure and ground state.", "In our tests on compounds of Rh, Ir, Pd, Pt or Au with oxygen or a halogen, so narrow a gap in r²SCAN was typically 45 to 65% narrower than HSE06's, which may itself be too wide."], "on_the_method": {"known_error": "This sort of defect wasn't checked systematically, but donors' levels deeper than 0.1 eV were 0.4 eV from measured ones on average, and anion vacancies' 0.2 eV."}}, "run_times": {"this_property": ["Our DFT code, r²SCAN DFPT permittivity and Born charges with their ground state (12 atoms, 192 k-points, further k-points of its own for the field's response): 28 s on 16 vCPUs (Intel Xeon).", "Our DFT code, RPA@r²SCAN dielectric matrix at one q-point with its ground state (12 atoms, 4 k-points, 1,138 empty bands, 150 eV screening cutoff): 31 s on 16 vCPUs (Intel Xeon).", "Our DFT code, DD-RSH-CAM single point (12 atoms, 5×5×5 k-mesh): 35 s on 16 vCPUs (Intel Xeon).", "Our DFT code, DD-RSH-CAM's screened stand-in single point with band energies (12 atoms, 5×5×5 k-mesh, bands at 5 k-points): 69 s on 16 vCPUs (Intel Xeon).", "Our DFT code, r²SCAN single point (12 atoms, 72 k-points): 9 s on 4 vCPUs (Intel Xeon).", "Our DFT code, HSE06 single point with band energies (12 atoms, 5×5×5 k-mesh, bands at 5 k-points): 54 s on 16 vCPUs (Intel Xeon).", "Our DFT code, r²SCAN single point with band energies (12 atoms, 192 k-points, bands at 4 k-points): 11 s on 4 vCPUs (Intel Xeon).", "Our DFT code, r²SCAN DFPT Γ-point phonons, permittivity and Born charges with their ground state (12 atoms, 192 k-points, further k-points of its own for the field's response): 56 s on 16 vCPUs (Intel Xeon).", "pydefect, finite-size charge corrections, 3 runs: 2 s each on 4 vCPUs, summing to 6 s.", "Its runs, timed or not, include those on the perfect crystal, and the semilocal search for the defect's structures."]}}